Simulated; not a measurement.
{"formula": "MgO", "space_group": "Pm-3m", "property": "electronic permittivity and Born charges", "method": {"name": "HSE06 perturbation theory, with the ions held, on the structure from r²SCAN", "program": "dft", "known_error": "In our tests of HSE06 on 19 crystals without moments, the electronic permittivity was typically 2% from the measured one, and at worst 35% too low."}, "notes": ["The indices and the reflectance, at normal incidence, hold well below the gap and above the vibrations, and the polarisability is by Clausius and Mossotti's relation.", "The structure's stability wasn't tested in HSE06.", "The remaining notes are on the crystal's structure and ground state.", "The gap in r²SCAN is typically 20 to 30% too narrow, by our tests."], "values": {"electronic_permittivity": 3.36, "refractive_index": 1.83, "principal_refractive_indices": [1.834, 1.834, 1.834], "birefringence": 0.0, "reflectance_below_the_gap": 0.087, "electronic_polarisability_Å3_per_formula_unit": 1.9, "electronic_permittivity_tensor": [[3.36, 0, 0], [0, 3.36, 0], [0, 0, 3.36]], "born_charges_e": [{"site": "Mg", "mean": 2.16}, {"site": "O", "mean": -2.16}]}, "measured": ["Measured on MgO (Fm-3m): electronic permittivity 2.95 (table mostly at 300 K).", "Measured on MgO (NaCl type, Fm-3m): electronic permittivity 2.95 (infrared reflectivity oscillator fit).", "Measured on MgO (Fm-3m): electronic permittivity 3.01 (single crystal, two-oscillator Lorentz fit, IR reflectance dispersion analysis).", "Measured on MgO (fcc, Fm-3m): refractive index 1.736 (at 589 nm).", "Measured on MgO (Fm-3m): refractive index 1.74 (at 589 nm).", "Measured on MgO (Fm-3m): refractive index 1.74 (mean index)."], "structure": {"cell": {"a": 2.623}, "sites": [["Mg", "1a", 0, 0, 0], ["O", "1b", 0.5, 0.5, 0.5]], "relaxed_in": "r²SCAN", "starting_structure": "a calculated one from the Open Quantum Materials Database"}, "ground_state": {"method": "r²SCAN", "program": "dft", "energy_above_hull_meV_per_atom": 810, "magnetic_order": "none"}, "notes_on_the_results": {"notes": ["The remaining notes are on the crystal's structure and ground state.", "The crystal lies 810 meV per atom above another structure of this formula, a measured one (COD 9006768) in space group Fm-3m."]}, "run_times": {"this_property": ["HSE06 single point (2 atoms, 128 k-points): 5 s on 16 vCPUs (Intel Xeon).", "HSE06 DFPT permittivity and Born charges with their ground state (2 atoms, 128 k-points, further k-points of its own for the field's response): 24 s on 16 vCPUs (Intel Xeon).", "Together these used 7.7 vCPU-minutes."]}}